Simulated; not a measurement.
{"formula": "CdAl2I8", "space_group": "C2/m", "property": "electric field gradients and quadrupole couplings", "method": {"name": "r²SCAN+rVV10", "program": "dft", "known_error": "In our tests on 74 crystals, 83 quadrupole couplings of various elements lay typically 10% from the measured ones, and within 25% four times in five, though small ones can be far off."}, "notes": ["The gradients are for atoms at rest. Vzz is the tensor's principal value of largest size. A coupling is the size of eQVzz/h, for the isotope's tabulated quadrupole moment Q (Stone, IAEA, INDC(NDS)-0833, 2021). A site's number counts its element's sites in the structure's order.", "Spin–orbit coupling is left out, which can move the gradients at and beside I. In our tests it moved some heavy elements' by next to nothing, and Bi's in Bi₂Se₃ by over half.", "The remaining notes are on the crystal's structure and ground state.", "The crystal lies 8 meV per atom above another structure of this formula, one built by analogy with a form of CdAl₂Cl₈, in space group Pc.", "The gap of a halide in r²SCAN+rVV10 is typically 25 to 35% too narrow, by our tests.", "With spin–orbit coupling a gap in r²SCAN+rVV10 is usually too narrow, so it needn't be nearer the real one than the gap without."], "caution": "The crystal's structure or ground state is in some doubt; see the notes after the results.", "structure": {"cell": {"a": 14.67, "b": 8.687, "c": 6.908, "beta": 92.29}, "sites": [["Cd", "2a", 0, 0, 0], ["Al", "4i", 0.1755, 0, 0.6221], ["I", "4i", 0.1763, 0, 0.2522], ["I", "4i", 0.3388, 0, 0.7421], ["I", "8j", 0.0866, 0.2327, 0.7514]], "relaxed_in": "r²SCAN+rVV10", "starting_structure": "a calculated one from the Open Quantum Materials Database"}, "values": {"sites": {"Cd": {"Vzz_1e21_V_per_m2": 3.5, "asymmetry": 0.15}, "Al": {"Vzz_1e21_V_per_m2": -1.01, "asymmetry": 0.71, "isotope": "27Al", "quadrupole_coupling_size_MHz": 3.57, "highest_NQR_line_MHz": 0.991}, "I1": {"Vzz_1e21_V_per_m2": 45.5, "asymmetry": 0.56, "Vzz_axis": "towards a neighbouring Al", "isotope": "127I", "quadrupole_coupling_size_MHz": 757, "highest_NQR_line_MHz": 215}, "I2": {"Vzz_1e21_V_per_m2": 51.3, "asymmetry": 0.02, "Vzz_axis": "towards a neighbouring Al", "isotope": "127I", "quadrupole_coupling_size_MHz": 853, "highest_NQR_line_MHz": 256}, "I3": {"Vzz_1e21_V_per_m2": -40.0, "asymmetry": 0.79, "Vzz_axis": "at 90° to its shortest bond (to Al)", "isotope": "127I", "quadrupole_coupling_size_MHz": 665, "highest_NQR_line_MHz": 182}}}, "ground_state": {"method": "r²SCAN+rVV10", "program": "dft", "energy_above_hull_meV_per_atom": 8, "magnetic_order": "none"}, "notes_on_the_results": {"notes": ["By Löwdin's projections, I1's p orbital along the axis of Vzz holds 1.55 electrons, and the two across it 1.88 each on average; I2's p orbital along the axis of Vzz holds 1.52 electrons, and the two across it 1.90 each on average; I3's p orbital along the axis of Vzz holds 1.92 electrons, and the two across it 1.68 each on average. These counts move charge from anions to cations, so they compare only between sites with like neighbours, and to about 0.03 electron. In our tests such counts followed large changes of a gradient, but not always those of about 10%.", "The remaining notes are on the crystal's structure and ground state.", "The crystal's relaxation moved far from the starting structure."]}, "run_times": {"this_property": ["r²SCAN+rVV10 single point with electric field gradients (11 atoms, 90 k-points): 12 s on 16 vCPUs (Intel Xeon).", "r²SCAN+rVV10 single point (11 atoms, 90 k-points): 15 s on 16 vCPUs (AMD EPYC).", "Together these used 7.2 vCPU-minutes."]}}